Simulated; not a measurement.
{"series": "Selective deposition: HfCpCl₃ [trichloro(cyclopentadienyl)hafnium] on each surface", "what_changes": "the surface", "about": "These values are gathered from the members' own records, and the series may have further members that aren't given here. A pair of members is compared in the methods that have both. The methods disagree on it if two put it in opposite orders, each by more than any stated margin, and it's otherwise too close to tell if one is within that margin. Signs are counted likewise. A percentage is null where the mean size is within the margin. Agreement between methods doesn't show that they're right.", "quantities": [{"quantity": "the whole molecule's adsorption energy, in eV", "methods_and_checks": ["Plane-wave PAW DFT on slabs in the DFT code. Learned potentials proposed the structures, r²SCAN+rVV10 converged them, and any other method is a single point on those. Energies have no zero-point terms. The fastest of the searched reactions is taken for each member, by transition-state theory at 250 °C and 10 Pa, so its sort can change along the series. No rate can exceed the gas's collisions with a site. A star marks what is bound to the surface, and an amorphous face is one small patch, whose sites may not be typical. A product can fall back until its by-product leaves, or until a further step uses it up, which is assumed to take a second. An H atom that splits off an arriving molecule on a metal is assumed not to return. This method's transition states missed our check against measurements: r²SCAN+rVV10 put 18 of 19, mostly of small molecules on silicon and metals, lower against the gas than experiments do, and was off by 0.38 eV on average (76% of their mean size, or 3.7 decades in a rate at 250 °C), and rev-vdW-DF2 by 0.30 eV (59%). A second check judged r²SCAN+rVV10's mean errors by pass marks that we fixed beforehand. Its measurements are mostly of small molecules, and its desorptions mostly of weakly bound ones, near 200 K. The 55 free-energy barriers to desorption from metals were 22% off, mostly too high, which passes, but is no better than guessing one value for all (rev-vdW-DF2 was 30% off, mostly too low, and misses). Without Au and Ag r²SCAN+rVV10's error is 32%, which would miss. The 31 on bare oxides and graphite were 18% off, which passes (rev-vdW-DF2 was 29% off, and misses). The 20 prefactors of desorption were 1.5 decades off, mostly too high, which only just passes, but is no better than guessing one value for all. The 16 free-energy barriers to a first reaction on metals were 26% off, mostly too low, which misses (rev-vdW-DF2 was 26% off, mostly too low, and misses). The 14 free-energy barriers to a layer's decomposition on metals were 51% off, mostly too high, which misses, and is no better than guessing one value for all (rev-vdW-DF2 was 50% off, and misses). The worst was four times too high, in a perfect layer that left its fragments no free site, and 3 more layers gave no value. The 10 chances that a precursor reacts at a collision were 4.2 decades off, too high in 8, which misses, and is no better than guessing one value for all (rev-vdW-DF2 was 4.0 decades off, too high in 8, and misses). About half of those references are our estimates from the dose that saturates a face, whereas the calculation is for its best site. The 12 chances that H₂ or CH₄ reacts at a collision with a metal were 1.6 decades off, too high in 12, which passes (rev-vdW-DF2 was 1.0 decades off, too high in 10, and passes). The 43 full layers' densities were 27% off, which misses. On metals the outcome was right for 42 of 43 molecules that react on heating, and 18 of 27 that leave whole, which misses. Another 5 of its slowest cases hadn't ended. No rate was checked for a precursor of Mo, Ru or Hf, on a native oxide, or for any precursor on a layer. These are calculated steps on ideal slabs, and no forecast of whether or where a film grows, even where the methods agree. A rule that we built on such steps called 22 of 50 published cases of selective deposition rightly (44%), where always saying “no selectivity” gets 25."], "members": [{"member": "AlN(0001), with NH₂ on three in four of the top Al atoms and NH₃ on the rest", "r²SCAN+rVV10": -0.65, "rev-vdW-DF2": -0.56, "optB88-vdW": -0.76, "HSE06-D3(BJ)": -0.74, "ωB97M-V": -0.75}, {"member": "Cu₂O(100) with 5.6 bridging OH per nm² (a model of copper's native oxide)", "note": "The face has rearranged under the bound molecule, in that 1 of its Cu–O bonds parted. The binding includes that, and no barrier to it was searched for.", "r²SCAN+rVV10": -1.49, "optB88-vdW": -1.26, "HSE06-D3(BJ)": -1.59}, {"member": "Si(100)-(2×1), with one H on each dimer atom", "note": "Our H-terminated Si(100) is taken to keep all its H, but a dimer's loss of H₂ costs only 2.2 eV on average in r²SCAN+rVV10. So a hot face has some bare dimers, whose reactions are left out, and can outweigh those that are given.", "r²SCAN+rVV10": -0.47, "rev-vdW-DF2": -0.45, "optB88-vdW": -0.63, "HSE06-D3(BJ)": -0.67}, {"member": "TiN(111), with a full layer of O in the places of the next N, and H on one O in three", "note": "Our oxidised TiN ends in a closed, ordered layer, in which each O is bonded to three Ti, with no terminal OH or open Ti. In r²SCAN+rVV10 at 250 °C, eight inhibitors reacted 3 to 26 decades more slowly on it than on our amorphous TiO₂, so a real, disordered oxide on TiN may be far more reactive.", "r²SCAN+rVV10": -0.92, "rev-vdW-DF2": -0.82, "optB88-vdW": -1.01}, {"member": "a disordered RuO₂ layer on Ru(0001), with 3.8 OH per nm² (a model of ruthenium's native oxide)", "note": "In r²SCAN+rVV10 the sizes of the face's moments grow by 4 μB in all under the bound molecule, and the binding includes that change.", "r²SCAN+rVV10": -2.33, "rev-vdW-DF2": -1.59, "optB88-vdW": -1.89}, {"member": "amorphous Al₂O₃ with 7.2 OH per nm²", "note": "One of the face's protons moved to, or well towards, another atom under the bound molecule. The binding includes that, and no barrier to it was searched for.", "r²SCAN+rVV10": -1.87, "rev-vdW-DF2": -1.56, "optB88-vdW": -1.84, "HSE06-D3(BJ)": -2.05, "ωB97M-V": -2.04}, {"member": "amorphous HfO₂ with 6.7 OH per nm²", "r²SCAN+rVV10": -2.4, "rev-vdW-DF2": -1.95, "optB88-vdW": -2.2, "HSE06-D3(BJ)": -2.55, "ωB97M-V": -2.57}, {"member": "amorphous MoO₃ with 4.1 OH per nm² (a model of molybdenum's native oxide)", "note": "D3's coefficients for Mo switch near these structures, by a step of about 0.18 eV for each such atom, so HSE06-D3(BJ)'s values are less sure.", "r²SCAN+rVV10": -1.13, "rev-vdW-DF2": -0.95, "optB88-vdW": -1.21, "HSE06-D3(BJ)": -0.88}, {"member": "amorphous SiO₂ with 4.1 OH per nm²", "r²SCAN+rVV10": -1.14, "rev-vdW-DF2": -0.85, "optB88-vdW": -1.12, "HSE06-D3(BJ)": -1.18, "ωB97M-V": -1.29}, {"member": "amorphous Si₃N₄ with 4.3 NH₂ and 4.3 NH per nm²", "r²SCAN+rVV10": -1.48, "rev-vdW-DF2": -1.28, "optB88-vdW": -1.49, "HSE06-D3(BJ)": -1.71, "ωB97M-V": -1.64}, {"member": "amorphous Ta₂O₅ with 4.7 OH per nm²", "note": "One of the face's protons moved to, or well towards, another atom under the bound molecule. The binding includes that, and no barrier to it was searched for.", "r²SCAN+rVV10": -2.05, "rev-vdW-DF2": -1.81, "optB88-vdW": -2.02, "HSE06-D3(BJ)": -2.22, "ωB97M-V": -2.07}, {"member": "amorphous TiO₂ with 4.1 OH per nm²", "r²SCAN+rVV10": -1.82, "rev-vdW-DF2": -1.45, "optB88-vdW": -1.7, "HSE06-D3(BJ)": -2.02, "ωB97M-V": -1.93}, {"member": "amorphous WO₃ with 4.1 OH per nm² (a model of tungsten's native oxide)", "note": "D3's coefficients for W switch near these structures, by a step of about 0.13 eV for each such atom, so HSE06-D3(BJ)'s values are less sure.", "r²SCAN+rVV10": -1.22, "rev-vdW-DF2": -1.0, "optB88-vdW": -1.28, "HSE06-D3(BJ)": -1.34, "ωB97M-V": -1.3}, {"member": "bare C54-TiSi₂(001)", "note": "The face has rearranged under the bound molecule, in that 3 of its Si–Si and 3 of its Ti–Si bonds parted. The binding includes that, and no barrier to it was searched for.", "r²SCAN+rVV10": -3.0, "rev-vdW-DF2": -2.72, "optB88-vdW": -2.86}, {"member": "bare Co(0001)", "r²SCAN+rVV10": -2.18, "rev-vdW-DF2": -1.74, "optB88-vdW": -1.71}, {"member": "bare Cu(111)", "r²SCAN+rVV10": -1.17, "rev-vdW-DF2": -0.66, "optB88-vdW": -0.73}, {"member": "bare Mo(110)", "note": "The bound molecule has a bond far longer than in the gas (Hf–Cl, by 27%), so it's only loosely called whole.", "r²SCAN+rVV10": -3.25, "rev-vdW-DF2": -2.9, "optB88-vdW": -2.82}, {"member": "bare Pt(111)", "r²SCAN+rVV10": -2.0, "rev-vdW-DF2": -1.48, "optB88-vdW": -1.52}, {"member": "bare Ru(0001)", "note": "The bound molecule has a bond far longer than in the gas (Hf–C, by 104%), so it's only loosely called whole. Its binding, and the barriers that count from it, are those of a molecule that has already opened or partly come apart.", "r²SCAN+rVV10": -3.56, "rev-vdW-DF2": -3.04, "optB88-vdW": -2.87}, {"member": "bare TiN(100)", "r²SCAN+rVV10": -2.64, "rev-vdW-DF2": -2.25, "optB88-vdW": -2.43}, {"member": "bare W(110)", "note": "The bound molecule has a bond far longer than in the gas (Hf–Cl, by 20%), so it's only loosely called whole.", "r²SCAN+rVV10": -3.29, "rev-vdW-DF2": -2.86, "optB88-vdW": -2.74}, {"member": "bare cubic TaN(100), distorted", "note": "Our TaN(100) has only three planes, which may be too few. ", "r²SCAN+rVV10": -3.68, "rev-vdW-DF2": -3.13, "optB88-vdW": -3.31}, {"member": "hydroxylated monoclinic ZrO₂(-111), with 4.5 bridging OH per nm²", "note": "The face has rearranged under the bound molecule, in that 1 of its Zr–O bonds parted. The binding includes that, and no barrier to it was searched for.", "r²SCAN+rVV10": -2.94, "rev-vdW-DF2": -2.46, "optB88-vdW": -2.7, "HSE06-D3(BJ)": -3.31, "ωB97M-V": -3.18}, {"member": "methylated amorphous SiO₂ (a model of SiOCH), with 2.8 Si–CH₃ and 1.4 OH per nm²", "r²SCAN+rVV10": -0.79, "rev-vdW-DF2": -0.62, "optB88-vdW": -0.87, "HSE06-D3(BJ)": -0.9, "ωB97M-V": -0.89}, {"member": "wurtzite CoO(0001) with 5.7 bridging OH per nm² (a model of cobalt's native oxide)", "note": "The face has rearranged under the bound molecule, in that 2 of its Co–O bonds parted. The binding includes that, and no barrier to it was searched for. On the cobalt oxide, rev-vdW-DF2 and optB88-vdW nearly close the slab's gap (to 0.1 and 0.2 eV, against 0.9 in r²SCAN+rVV10 and 2.6 in HSE06-D3(BJ)), so their values there deserve less trust. For two layers' loss by heat they put the products 0.4 to 1.1 eV (18 to 36%) below r²SCAN+rVV10's, where HSE06-D3(BJ) put them 0.3 eV above.", "r²SCAN+rVV10": -2.68, "rev-vdW-DF2": -2.2, "optB88-vdW": -2.47, "HSE06-D3(BJ)": -2.79}, {"member": "β-Si₃N₄(0001) with 6.0 OH and 6.0 NH per nm²", "note": "One of the face's protons moved to, or well towards, another atom under the bound molecule. The binding includes that, and no barrier to it was searched for.", "r²SCAN+rVV10": -1.19, "rev-vdW-DF2": -0.98, "optB88-vdW": -1.25, "HSE06-D3(BJ)": -1.31, "ωB97M-V": -1.33}]}, {"quantity": "the energy of the fastest reaction's top, from the reactants, in eV", "methods_and_checks": ["Plane-wave PAW DFT on slabs in the DFT code. Learned potentials proposed the structures, r²SCAN+rVV10 converged them, and any other method is a single point on those. Energies have no zero-point terms. The fastest of the searched reactions is taken for each member, by transition-state theory at 250 °C and 10 Pa, so its sort can change along the series. No rate can exceed the gas's collisions with a site. A star marks what is bound to the surface, and an amorphous face is one small patch, whose sites may not be typical. A product can fall back until its by-product leaves, or until a further step uses it up, which is assumed to take a second. An H atom that splits off an arriving molecule on a metal is assumed not to return. This method's transition states missed our check against measurements: r²SCAN+rVV10 put 18 of 19, mostly of small molecules on silicon and metals, lower against the gas than experiments do, and was off by 0.38 eV on average (76% of their mean size, or 3.7 decades in a rate at 250 °C), and rev-vdW-DF2 by 0.30 eV (59%). A second check judged r²SCAN+rVV10's mean errors by pass marks that we fixed beforehand. Its measurements are mostly of small molecules, and its desorptions mostly of weakly bound ones, near 200 K. The 55 free-energy barriers to desorption from metals were 22% off, mostly too high, which passes, but is no better than guessing one value for all (rev-vdW-DF2 was 30% off, mostly too low, and misses). Without Au and Ag r²SCAN+rVV10's error is 32%, which would miss. The 31 on bare oxides and graphite were 18% off, which passes (rev-vdW-DF2 was 29% off, and misses). The 20 prefactors of desorption were 1.5 decades off, mostly too high, which only just passes, but is no better than guessing one value for all. The 16 free-energy barriers to a first reaction on metals were 26% off, mostly too low, which misses (rev-vdW-DF2 was 26% off, mostly too low, and misses). The 14 free-energy barriers to a layer's decomposition on metals were 51% off, mostly too high, which misses, and is no better than guessing one value for all (rev-vdW-DF2 was 50% off, and misses). The worst was four times too high, in a perfect layer that left its fragments no free site, and 3 more layers gave no value. The 10 chances that a precursor reacts at a collision were 4.2 decades off, too high in 8, which misses, and is no better than guessing one value for all (rev-vdW-DF2 was 4.0 decades off, too high in 8, and misses). About half of those references are our estimates from the dose that saturates a face, whereas the calculation is for its best site. The 12 chances that H₂ or CH₄ reacts at a collision with a metal were 1.6 decades off, too high in 12, which passes (rev-vdW-DF2 was 1.0 decades off, too high in 10, and passes). The 43 full layers' densities were 27% off, which misses. On metals the outcome was right for 42 of 43 molecules that react on heating, and 18 of 27 that leave whole, which misses. Another 5 of its slowest cases hadn't ended. No rate was checked for a precursor of Mo, Ru or Hf, on a native oxide, or for any precursor on a layer. These are calculated steps on ideal slabs, and no forecast of whether or where a film grows, even where the methods agree. A rule that we built on such steps called 22 of 50 published cases of selective deposition rightly (44%), where always saying “no selectivity” gets 25."], "members": [{"member": "AlN(0001), with NH₂ on three in four of the top Al atoms and NH₃ on the rest", "note": "N–H* + HfCpCl₃ → N–Hf(C₅H₅)Cl₂* + HCl.", "r²SCAN+rVV10": 0.37, "rev-vdW-DF2": 0.55, "optB88-vdW": 0.33, "HSE06-D3(BJ)": 0.19, "ωB97M-V": 0.31}, {"member": "Cu₂O(100) with 5.6 bridging OH per nm² (a model of copper's native oxide)", "note": "O–H* + HfCpCl₃ → O–Hf(C₅H₅)Cl₂* + HCl. The face has rearranged under the bound molecule, in that 1 of its Cu–O bonds parted. The binding includes that, and no barrier to it was searched for.", "r²SCAN+rVV10": -0.74, "rev-vdW-DF2": -0.41, "optB88-vdW": -0.63, "HSE06-D3(BJ)": -0.88}, {"member": "Si(100)-(2×1), with one H on each dimer atom", "note": "Si–H* + HfCpCl₃ → Si–Cl* + HfH(C₅H₅)Cl₂. In r²SCAN+rVV10 its products lie 0.34 eV above that top, which can matter more to its rate. Our H-terminated Si(100) is taken to keep all its H, but a dimer's loss of H₂ costs only 2.2 eV on average in r²SCAN+rVV10. So a hot face has some bare dimers, whose reactions are left out, and can outweigh those that are given.", "r²SCAN+rVV10": 0.73, "rev-vdW-DF2": 0.68, "optB88-vdW": 0.55, "HSE06-D3(BJ)": 0.47, "ωB97M-V": 0.64}, {"member": "TiN(111), with a full layer of O in the places of the next N, and H on one O in three", "note": "O–H* + HfCpCl₃ → O–Hf(C₅H₅)Cl₂* + HCl. Another proposed path, which might be lower, came to nothing in DFT. Our oxidised TiN ends in a closed, ordered layer, in which each O is bonded to three Ti, with no terminal OH or open Ti. In r²SCAN+rVV10 at 250 °C, eight inhibitors reacted 3 to 26 decades more slowly on it than on our amorphous TiO₂, so a real, disordered oxide on TiN may be far more reactive.", "r²SCAN+rVV10": -0.09, "rev-vdW-DF2": 0.06, "optB88-vdW": -0.19}, {"member": "a disordered RuO₂ layer on Ru(0001), with 3.8 OH per nm² (a model of ruthenium's native oxide)", "note": "O–H* + HfCpCl₃ → O–HfCl₃* + CpH. In r²SCAN+rVV10 its products lie 0.38 eV above that top, which can matter more to its rate. In r²SCAN+rVV10 the sizes of the face's moments grow by 4 μB in all under the bound molecule, and the binding includes that change.", "r²SCAN+rVV10": -1.21, "rev-vdW-DF2": -0.55, "optB88-vdW": -0.87}, {"member": "amorphous Al₂O₃ with 7.2 OH per nm²", "note": "O–H* + HfCpCl₃ → O–Hf(C₅H₅)Cl₂* + HCl. In r²SCAN+rVV10 its products lie 0.27 eV above that top, which can matter more to its rate. One of the face's protons moved to, or well towards, another atom under the bound molecule. The binding includes that, and no barrier to it was searched for.", "r²SCAN+rVV10": -0.92, "rev-vdW-DF2": -0.74, "optB88-vdW": -0.98, "HSE06-D3(BJ)": -1.03, "ωB97M-V": -0.88}, {"member": "amorphous HfO₂ with 6.7 OH per nm²", "note": "O–H* + HfCpCl₃ → O–HfCl₃* + CpH.", "r²SCAN+rVV10": -1.24, "rev-vdW-DF2": -0.91, "optB88-vdW": -1.17, "HSE06-D3(BJ)": -1.31, "ωB97M-V": -1.13}, {"member": "amorphous MoO₃ with 4.1 OH per nm² (a model of molybdenum's native oxide)", "note": "O–H* + HfCpCl₃ → O–Hf(C₅H₅)Cl₂* + HCl. In r²SCAN+rVV10 its products lie 0.53 eV above that top, which can matter more to its rate. D3's coefficients for Mo switch near these structures, by a step of about 0.18 eV for each such atom, so HSE06-D3(BJ)'s values are less sure.", "r²SCAN+rVV10": -0.53, "rev-vdW-DF2": -0.4, "HSE06-D3(BJ)": -0.4}, {"member": "amorphous SiO₂ with 4.1 OH per nm²", "note": "O–H* + HfCpCl₃ → O–Hf(C₅H₅)Cl₂* + HCl. Another proposed path, which might be lower, came to nothing in DFT.", "r²SCAN+rVV10": -0.41, "rev-vdW-DF2": -0.32, "optB88-vdW": -0.54, "HSE06-D3(BJ)": -0.5, "ωB97M-V": -0.35}, {"member": "amorphous Si₃N₄ with 4.3 NH₂ and 4.3 NH per nm²", "note": "N–H* + HfCpCl₃ → N–Hf(C₅H₅)Cl₂* + HCl. At its path's end the HCl has given its proton to another atom, so its desorption energy includes its forming again. In r²SCAN+rVV10 its products lie 0.43 eV above that top, which can matter more to its rate.", "r²SCAN+rVV10": -0.65, "rev-vdW-DF2": -0.5, "optB88-vdW": -0.66, "HSE06-D3(BJ)": -0.87, "ωB97M-V": -0.72}, {"member": "amorphous Ta₂O₅ with 4.7 OH per nm²", "note": "O–H* + HfCpCl₃ → O–Hf(C₅H₅)Cl₂* + HCl. In r²SCAN+rVV10 its products lie 0.27 eV above that top, which can matter more to its rate. One of the face's protons moved to, or well towards, another atom under the bound molecule. The binding includes that, and no barrier to it was searched for.", "rev-vdW-DF2": -0.87, "optB88-vdW": -1.14, "HSE06-D3(BJ)": -1.27, "ωB97M-V": -1.01}, {"member": "amorphous TiO₂ with 4.1 OH per nm²", "note": "O–H* + HfCpCl₃ → O–Hf(C₅H₅)Cl₂* + HCl. In r²SCAN+rVV10 its products lie 0.40 eV above that top, which can matter more to its rate.", "r²SCAN+rVV10": -1.17, "rev-vdW-DF2": -0.88, "optB88-vdW": -1.13, "HSE06-D3(BJ)": -1.34, "ωB97M-V": -1.15}, {"member": "amorphous WO₃ with 4.1 OH per nm² (a model of tungsten's native oxide)", "note": "O–H* + HfCpCl₃ → O–Hf(C₅H₅)Cl₂* + HCl. Another proposed path, which might be lower, came to nothing in DFT. D3's coefficients for W switch near these structures, by a step of about 0.13 eV for each such atom, so HSE06-D3(BJ)'s values are less sure.", "rev-vdW-DF2": -0.42, "optB88-vdW": -0.63, "HSE06-D3(BJ)": -0.63, "ωB97M-V": -0.54}, {"member": "bare C54-TiSi₂(001)", "note": "HfCpCl₃ → Hf(C₅H₅)Cl₂* + Cl*. A path with no barrier was found. The face has rearranged under the bound molecule, in that 3 of its Si–Si and 3 of its Ti–Si bonds parted. The binding includes that, and no barrier to it was searched for."}, {"member": "bare Co(0001)", "note": "HfCpCl₃ → Hf(C₅H₅)Cl₂* + Cl*.", "r²SCAN+rVV10": -2.02, "rev-vdW-DF2": -1.71, "optB88-vdW": -1.71}, {"member": "bare Cu(111)", "note": "HfCpCl₃ → Hf(C₅H₅)Cl₂* + Cl*.", "r²SCAN+rVV10": -1.09, "rev-vdW-DF2": -0.57, "optB88-vdW": -0.64}, {"member": "bare Mo(110)", "note": "HfCpCl₃ → Hf(C₅H₅)Cl₂* + Cl*. A path with no barrier was found. The bound molecule has a bond far longer than in the gas (Hf–Cl, by 27%), so it's only loosely called whole."}, {"member": "bare Pt(111)", "note": "HfCpCl₃ → HfCl₃* + C₅H₅*. Another proposed path, which might be lower, came to nothing in DFT. One of its bonds parts where no saddle was located, so its saddle is that of another stage.", "r²SCAN+rVV10": -1.35, "rev-vdW-DF2": -0.81, "optB88-vdW": -0.83}, {"member": "bare Ru(0001)", "note": "HfCpCl₃ → C₅H₄Cl₃Hf* + H*, by C–H scission. The bound molecule has a bond far longer than in the gas (Hf–C, by 104%), so it's only loosely called whole. Its binding, and the barriers that count from it, are those of a molecule that has already opened or partly come apart.", "rev-vdW-DF2": -1.97, "optB88-vdW": -1.73}, {"member": "bare TiN(100)", "note": "HfCpCl₃ → Hf(C₅H₅)Cl₂* + Cl*.", "rev-vdW-DF2": -1.76, "optB88-vdW": -1.94}, {"member": "bare W(110)", "note": "HfCpCl₃ → Hf(C₅H₅)Cl₂* + Cl*. A path with no barrier was found. The bound molecule has a bond far longer than in the gas (Hf–Cl, by 20%), so it's only loosely called whole."}, {"member": "bare cubic TaN(100), distorted", "note": "HfCpCl₃ → C₅H₄Cl₃Hf* + H*, by C–H scission, on the face's metal atoms. Our TaN(100) has only three planes, which may be too few. ", "r²SCAN+rVV10": -2.5, "rev-vdW-DF2": -2.01}, {"member": "hydroxylated monoclinic ZrO₂(-111), with 4.5 bridging OH per nm²", "note": "O–H* + HfCpCl₃ → O–HfCl₃* + CpH. A stretch of its way has no located saddle, and a higher one may lie there. The face has rearranged under the bound molecule, in that 1 of its Zr–O bonds parted. The binding includes that, and no barrier to it was searched for.", "r²SCAN+rVV10": -1.84, "rev-vdW-DF2": -1.48, "optB88-vdW": -1.71, "HSE06-D3(BJ)": -2.18, "ωB97M-V": -1.79}, {"member": "methylated amorphous SiO₂ (a model of SiOCH), with 2.8 Si–CH₃ and 1.4 OH per nm²", "note": "O–H* + HfCpCl₃ → O–Hf(C₅H₅)Cl₂* + HCl.", "r²SCAN+rVV10": -0.3, "rev-vdW-DF2": -0.24, "optB88-vdW": -0.45, "HSE06-D3(BJ)": -0.41, "ωB97M-V": -0.28}, {"member": "wurtzite CoO(0001) with 5.7 bridging OH per nm² (a model of cobalt's native oxide)", "note": "HfCpCl₃ → Hf(C₅H₅)Cl₂* + Cl*. Another proposed path, which might be lower, came to nothing in DFT. Its saddle is very loose, or another motion's. The face has rearranged under the bound molecule, in that 2 of its Co–O bonds parted. The binding includes that, and no barrier to it was searched for. On the cobalt oxide, rev-vdW-DF2 and optB88-vdW nearly close the slab's gap (to 0.1 and 0.2 eV, against 0.9 in r²SCAN+rVV10 and 2.6 in HSE06-D3(BJ)), so their values there deserve less trust. For two layers' loss by heat they put the products 0.4 to 1.1 eV (18 to 36%) below r²SCAN+rVV10's, where HSE06-D3(BJ) put them 0.3 eV above.", "r²SCAN+rVV10": -2.39, "rev-vdW-DF2": -1.89, "optB88-vdW": -2.16, "HSE06-D3(BJ)": -2.55}, {"member": "β-Si₃N₄(0001) with 6.0 OH and 6.0 NH per nm²", "note": "O–H* + HfCpCl₃ → O–Hf(C₅H₅)Cl₂* + HCl. One of the face's protons moved to, or well towards, another atom under the bound molecule. The binding includes that, and no barrier to it was searched for.", "r²SCAN+rVV10": -0.08, "rev-vdW-DF2": 0.06, "optB88-vdW": -0.19, "HSE06-D3(BJ)": -0.18, "ωB97M-V": -0.16}]}, {"quantity": "the fastest reaction's barrier from the bound molecule, in eV", "methods_and_checks": ["Plane-wave PAW DFT on slabs in the DFT code. Learned potentials proposed the structures, r²SCAN+rVV10 converged them, and any other method is a single point on those. Energies have no zero-point terms. The fastest of the searched reactions is taken for each member, by transition-state theory at 250 °C and 10 Pa, so its sort can change along the series. No rate can exceed the gas's collisions with a site. A star marks what is bound to the surface, and an amorphous face is one small patch, whose sites may not be typical. A product can fall back until its by-product leaves, or until a further step uses it up, which is assumed to take a second. An H atom that splits off an arriving molecule on a metal is assumed not to return. This method's transition states missed our check against measurements: r²SCAN+rVV10 put 18 of 19, mostly of small molecules on silicon and metals, lower against the gas than experiments do, and was off by 0.38 eV on average (76% of their mean size, or 3.7 decades in a rate at 250 °C), and rev-vdW-DF2 by 0.30 eV (59%). A second check judged r²SCAN+rVV10's mean errors by pass marks that we fixed beforehand. Its measurements are mostly of small molecules, and its desorptions mostly of weakly bound ones, near 200 K. The 55 free-energy barriers to desorption from metals were 22% off, mostly too high, which passes, but is no better than guessing one value for all (rev-vdW-DF2 was 30% off, mostly too low, and misses). Without Au and Ag r²SCAN+rVV10's error is 32%, which would miss. The 31 on bare oxides and graphite were 18% off, which passes (rev-vdW-DF2 was 29% off, and misses). The 20 prefactors of desorption were 1.5 decades off, mostly too high, which only just passes, but is no better than guessing one value for all. The 16 free-energy barriers to a first reaction on metals were 26% off, mostly too low, which misses (rev-vdW-DF2 was 26% off, mostly too low, and misses). The 14 free-energy barriers to a layer's decomposition on metals were 51% off, mostly too high, which misses, and is no better than guessing one value for all (rev-vdW-DF2 was 50% off, and misses). The worst was four times too high, in a perfect layer that left its fragments no free site, and 3 more layers gave no value. The 10 chances that a precursor reacts at a collision were 4.2 decades off, too high in 8, which misses, and is no better than guessing one value for all (rev-vdW-DF2 was 4.0 decades off, too high in 8, and misses). About half of those references are our estimates from the dose that saturates a face, whereas the calculation is for its best site. The 12 chances that H₂ or CH₄ reacts at a collision with a metal were 1.6 decades off, too high in 12, which passes (rev-vdW-DF2 was 1.0 decades off, too high in 10, and passes). The 43 full layers' densities were 27% off, which misses. On metals the outcome was right for 42 of 43 molecules that react on heating, and 18 of 27 that leave whole, which misses. Another 5 of its slowest cases hadn't ended. No rate was checked for a precursor of Mo, Ru or Hf, on a native oxide, or for any precursor on a layer. These are calculated steps on ideal slabs, and no forecast of whether or where a film grows, even where the methods agree. A rule that we built on such steps called 22 of 50 published cases of selective deposition rightly (44%), where always saying “no selectivity” gets 25."], "members": [{"member": "AlN(0001), with NH₂ on three in four of the top Al atoms and NH₃ on the rest", "note": "N–H* + HfCpCl₃ → N–Hf(C₅H₅)Cl₂* + HCl.", "rev-vdW-DF2": 1.11, "optB88-vdW": 1.09, "HSE06-D3(BJ)": 0.93}, {"member": "Cu₂O(100) with 5.6 bridging OH per nm² (a model of copper's native oxide)", "note": "O–H* + HfCpCl₃ → O–Hf(C₅H₅)Cl₂* + HCl. The face has rearranged under the bound molecule, in that 1 of its Cu–O bonds parted. The binding includes that, and no barrier to it was searched for.", "r²SCAN+rVV10": 0.75, "rev-vdW-DF2": 0.65, "optB88-vdW": 0.63, "HSE06-D3(BJ)": 0.71}, {"member": "Si(100)-(2×1), with one H on each dimer atom", "note": "Si–H* + HfCpCl₃ → Si–Cl* + HfH(C₅H₅)Cl₂. In r²SCAN+rVV10 its products lie 0.34 eV above that top, which can matter more to its rate. Our H-terminated Si(100) is taken to keep all its H, but a dimer's loss of H₂ costs only 2.2 eV on average in r²SCAN+rVV10. So a hot face has some bare dimers, whose reactions are left out, and can outweigh those that are given.", "r²SCAN+rVV10": 1.2, "rev-vdW-DF2": 1.14, "optB88-vdW": 1.18, "HSE06-D3(BJ)": 1.14, "ωB97M-V": 1.25}, {"member": "TiN(111), with a full layer of O in the places of the next N, and H on one O in three", "note": "O–H* + HfCpCl₃ → O–Hf(C₅H₅)Cl₂* + HCl. Another proposed path, which might be lower, came to nothing in DFT. Our oxidised TiN ends in a closed, ordered layer, in which each O is bonded to three Ti, with no terminal OH or open Ti. In r²SCAN+rVV10 at 250 °C, eight inhibitors reacted 3 to 26 decades more slowly on it than on our amorphous TiO₂, so a real, disordered oxide on TiN may be far more reactive.", "r²SCAN+rVV10": 0.84, "rev-vdW-DF2": 0.87, "optB88-vdW": 0.82}, {"member": "a disordered RuO₂ layer on Ru(0001), with 3.8 OH per nm² (a model of ruthenium's native oxide)", "note": "O–H* + HfCpCl₃ → O–HfCl₃* + CpH. In r²SCAN+rVV10 its products lie 0.38 eV above that top, which can matter more to its rate. In r²SCAN+rVV10 the sizes of the face's moments grow by 4 μB in all under the bound molecule, and the binding includes that change.", "r²SCAN+rVV10": 1.13}, {"member": "amorphous Al₂O₃ with 7.2 OH per nm²", "note": "O–H* + HfCpCl₃ → O–Hf(C₅H₅)Cl₂* + HCl. In r²SCAN+rVV10 its products lie 0.27 eV above that top, which can matter more to its rate. One of the face's protons moved to, or well towards, another atom under the bound molecule. The binding includes that, and no barrier to it was searched for.", "r²SCAN+rVV10": 0.95, "rev-vdW-DF2": 0.81, "optB88-vdW": 0.86, "ωB97M-V": 1.16}, {"member": "amorphous HfO₂ with 6.7 OH per nm²", "note": "O–H* + HfCpCl₃ → O–HfCl₃* + CpH.", "r²SCAN+rVV10": 1.17, "optB88-vdW": 1.03, "HSE06-D3(BJ)": 1.25, "ωB97M-V": 1.43}, {"member": "amorphous MoO₃ with 4.1 OH per nm² (a model of molybdenum's native oxide)", "note": "O–H* + HfCpCl₃ → O–Hf(C₅H₅)Cl₂* + HCl. In r²SCAN+rVV10 its products lie 0.53 eV above that top, which can matter more to its rate. D3's coefficients for Mo switch near these structures, by a step of about 0.18 eV for each such atom, so HSE06-D3(BJ)'s values are less sure.", "r²SCAN+rVV10": 0.6, "rev-vdW-DF2": 0.55, "optB88-vdW": 0.59, "HSE06-D3(BJ)": 0.48}, {"member": "amorphous SiO₂ with 4.1 OH per nm²", "note": "O–H* + HfCpCl₃ → O–Hf(C₅H₅)Cl₂* + HCl. Another proposed path, which might be lower, came to nothing in DFT.", "r²SCAN+rVV10": 0.72, "rev-vdW-DF2": 0.53, "optB88-vdW": 0.58, "HSE06-D3(BJ)": 0.67, "ωB97M-V": 0.94}, {"member": "amorphous Si₃N₄ with 4.3 NH₂ and 4.3 NH per nm²", "note": "N–H* + HfCpCl₃ → N–Hf(C₅H₅)Cl₂* + HCl. At its path's end the HCl has given its proton to another atom, so its desorption energy includes its forming again. In r²SCAN+rVV10 its products lie 0.43 eV above that top, which can matter more to its rate.", "r²SCAN+rVV10": 0.83, "rev-vdW-DF2": 0.78, "optB88-vdW": 0.83, "HSE06-D3(BJ)": 0.83, "ωB97M-V": 0.93}, {"member": "amorphous Ta₂O₅ with 4.7 OH per nm²", "note": "O–H* + HfCpCl₃ → O–Hf(C₅H₅)Cl₂* + HCl. In r²SCAN+rVV10 its products lie 0.27 eV above that top, which can matter more to its rate. One of the face's protons moved to, or well towards, another atom under the bound molecule. The binding includes that, and no barrier to it was searched for.", "r²SCAN+rVV10": 1.01, "rev-vdW-DF2": 0.95, "optB88-vdW": 0.88, "HSE06-D3(BJ)": 0.96}, {"member": "amorphous TiO₂ with 4.1 OH per nm²", "note": "O–H* + HfCpCl₃ → O–Hf(C₅H₅)Cl₂* + HCl. In r²SCAN+rVV10 its products lie 0.40 eV above that top, which can matter more to its rate.", "r²SCAN+rVV10": 0.65, "rev-vdW-DF2": 0.57, "optB88-vdW": 0.57, "HSE06-D3(BJ)": 0.68, "ωB97M-V": 0.79}, {"member": "amorphous WO₃ with 4.1 OH per nm² (a model of tungsten's native oxide)", "note": "O–H* + HfCpCl₃ → O–Hf(C₅H₅)Cl₂* + HCl. Another proposed path, which might be lower, came to nothing in DFT. D3's coefficients for W switch near these structures, by a step of about 0.13 eV for each such atom, so HSE06-D3(BJ)'s values are less sure.", "rev-vdW-DF2": 0.58, "optB88-vdW": 0.65, "HSE06-D3(BJ)": 0.71, "ωB97M-V": 0.76}, {"member": "bare Co(0001)", "note": "HfCpCl₃ → Hf(C₅H₅)Cl₂* + Cl*.", "r²SCAN+rVV10": 0.16, "rev-vdW-DF2": 0.03, "optB88-vdW": 0.0}, {"member": "bare Cu(111)", "note": "HfCpCl₃ → Hf(C₅H₅)Cl₂* + Cl*.", "r²SCAN+rVV10": 0.08, "rev-vdW-DF2": 0.09, "optB88-vdW": 0.09}, {"member": "bare Pt(111)", "note": "HfCpCl₃ → HfCl₃* + C₅H₅*. Another proposed path, which might be lower, came to nothing in DFT. One of its bonds parts where no saddle was located, so its saddle is that of another stage.", "r²SCAN+rVV10": 0.65, "rev-vdW-DF2": 0.67, "optB88-vdW": 0.69}, {"member": "bare Ru(0001)", "note": "HfCpCl₃ → C₅H₄Cl₃Hf* + H*, by C–H scission. The bound molecule has a bond far longer than in the gas (Hf–C, by 104%), so it's only loosely called whole. Its binding, and the barriers that count from it, are those of a molecule that has already opened or partly come apart.", "rev-vdW-DF2": 1.07, "optB88-vdW": 1.14}, {"member": "bare TiN(100)", "note": "HfCpCl₃ → Hf(C₅H₅)Cl₂* + Cl*.", "rev-vdW-DF2": 0.5, "optB88-vdW": 0.49}, {"member": "bare cubic TaN(100), distorted", "note": "HfCpCl₃ → C₅H₄Cl₃Hf* + H*, by C–H scission, on the face's metal atoms. Our TaN(100) has only three planes, which may be too few. ", "r²SCAN+rVV10": 1.18, "rev-vdW-DF2": 1.12, "optB88-vdW": 1.19}, {"member": "hydroxylated monoclinic ZrO₂(-111), with 4.5 bridging OH per nm²", "note": "O–H* + HfCpCl₃ → O–HfCl₃* + CpH. A stretch of its way has no located saddle, and a higher one may lie there. The face has rearranged under the bound molecule, in that 1 of its Zr–O bonds parted. The binding includes that, and no barrier to it was searched for.", "r²SCAN+rVV10": 1.1, "rev-vdW-DF2": 0.99, "optB88-vdW": 0.99, "HSE06-D3(BJ)": 1.13, "ωB97M-V": 1.39}, {"member": "methylated amorphous SiO₂ (a model of SiOCH), with 2.8 Si–CH₃ and 1.4 OH per nm²", "note": "O–H* + HfCpCl₃ → O–Hf(C₅H₅)Cl₂* + HCl.", "r²SCAN+rVV10": 0.49, "rev-vdW-DF2": 0.38, "optB88-vdW": 0.42, "HSE06-D3(BJ)": 0.49}, {"member": "wurtzite CoO(0001) with 5.7 bridging OH per nm² (a model of cobalt's native oxide)", "note": "HfCpCl₃ → Hf(C₅H₅)Cl₂* + Cl*. Another proposed path, which might be lower, came to nothing in DFT. Its saddle is very loose, or another motion's. The face has rearranged under the bound molecule, in that 2 of its Co–O bonds parted. The binding includes that, and no barrier to it was searched for. On the cobalt oxide, rev-vdW-DF2 and optB88-vdW nearly close the slab's gap (to 0.1 and 0.2 eV, against 0.9 in r²SCAN+rVV10 and 2.6 in HSE06-D3(BJ)), so their values there deserve less trust. For two layers' loss by heat they put the products 0.4 to 1.1 eV (18 to 36%) below r²SCAN+rVV10's, where HSE06-D3(BJ) put them 0.3 eV above.", "r²SCAN+rVV10": 0.29, "rev-vdW-DF2": 0.3, "optB88-vdW": 0.3, "HSE06-D3(BJ)": 0.24}, {"member": "β-Si₃N₄(0001) with 6.0 OH and 6.0 NH per nm²", "note": "O–H* + HfCpCl₃ → O–Hf(C₅H₅)Cl₂* + HCl. One of the face's protons moved to, or well towards, another atom under the bound molecule. The binding includes that, and no barrier to it was searched for.", "r²SCAN+rVV10": 1.1, "HSE06-D3(BJ)": 1.13, "ωB97M-V": 1.17}]}, {"quantity": "the fastest reaction's effective free-energy barrier G at 250 °C and 10 Pa, in eV, such that its rate for a site is (kT/h) exp(−G/kT)", "methods_and_checks": ["Plane-wave PAW DFT on slabs in the DFT code. Learned potentials proposed the structures, r²SCAN+rVV10 converged them, and any other method is a single point on those. Energies have no zero-point terms. The fastest of the searched reactions is taken for each member, by transition-state theory at 250 °C and 10 Pa, so its sort can change along the series. No rate can exceed the gas's collisions with a site. A star marks what is bound to the surface, and an amorphous face is one small patch, whose sites may not be typical. A product can fall back until its by-product leaves, or until a further step uses it up, which is assumed to take a second. An H atom that splits off an arriving molecule on a metal is assumed not to return. This method's transition states missed our check against measurements: r²SCAN+rVV10 put 18 of 19, mostly of small molecules on silicon and metals, lower against the gas than experiments do, and was off by 0.38 eV on average (76% of their mean size, or 3.7 decades in a rate at 250 °C), and rev-vdW-DF2 by 0.30 eV (59%). A second check judged r²SCAN+rVV10's mean errors by pass marks that we fixed beforehand. Its measurements are mostly of small molecules, and its desorptions mostly of weakly bound ones, near 200 K. The 55 free-energy barriers to desorption from metals were 22% off, mostly too high, which passes, but is no better than guessing one value for all (rev-vdW-DF2 was 30% off, mostly too low, and misses). Without Au and Ag r²SCAN+rVV10's error is 32%, which would miss. The 31 on bare oxides and graphite were 18% off, which passes (rev-vdW-DF2 was 29% off, and misses). The 20 prefactors of desorption were 1.5 decades off, mostly too high, which only just passes, but is no better than guessing one value for all. The 16 free-energy barriers to a first reaction on metals were 26% off, mostly too low, which misses (rev-vdW-DF2 was 26% off, mostly too low, and misses). The 14 free-energy barriers to a layer's decomposition on metals were 51% off, mostly too high, which misses, and is no better than guessing one value for all (rev-vdW-DF2 was 50% off, and misses). The worst was four times too high, in a perfect layer that left its fragments no free site, and 3 more layers gave no value. The 10 chances that a precursor reacts at a collision were 4.2 decades off, too high in 8, which misses, and is no better than guessing one value for all (rev-vdW-DF2 was 4.0 decades off, too high in 8, and misses). About half of those references are our estimates from the dose that saturates a face, whereas the calculation is for its best site. The 12 chances that H₂ or CH₄ reacts at a collision with a metal were 1.6 decades off, too high in 12, which passes (rev-vdW-DF2 was 1.0 decades off, too high in 10, and passes). The 43 full layers' densities were 27% off, which misses. On metals the outcome was right for 42 of 43 molecules that react on heating, and 18 of 27 that leave whole, which misses. Another 5 of its slowest cases hadn't ended. No rate was checked for a precursor of Mo, Ru or Hf, on a native oxide, or for any precursor on a layer. These are calculated steps on ideal slabs, and no forecast of whether or where a film grows, even where the methods agree. A rule that we built on such steps called 22 of 50 published cases of selective deposition rightly (44%), where always saying “no selectivity” gets 25."], "members": [{"member": "AlN(0001), with NH₂ on three in four of the top Al atoms and NH₃ on the rest", "note": "N–H* + HfCpCl₃ → N–Hf(C₅H₅)Cl₂* + HCl. In r²SCAN+rVV10 that rate is 10^-7.6 s⁻¹.", "r²SCAN+rVV10": 2.14, "rev-vdW-DF2": 2.32, "optB88-vdW": 2.1, "HSE06-D3(BJ)": 1.96, "ωB97M-V": 2.08}, {"member": "Cu₂O(100) with 5.6 bridging OH per nm² (a model of copper's native oxide)", "note": "O–H* + HfCpCl₃ → O–Hf(C₅H₅)Cl₂* + HCl. In r²SCAN+rVV10 that rate is 10^4.1 s⁻¹. The face has rearranged under the bound molecule, in that 1 of its Cu–O bonds parted. The binding includes that, and no barrier to it was searched for.", "r²SCAN+rVV10": 0.93, "rev-vdW-DF2": 1.14, "optB88-vdW": 0.95, "HSE06-D3(BJ)": 0.93}, {"member": "Si(100)-(2×1), with one H on each dimer atom", "note": "Si–H* + HfCpCl₃ → Si–Cl* + HfH(C₅H₅)Cl₂. In r²SCAN+rVV10 its products lie 0.34 eV above that top, which can matter more to its rate. In r²SCAN+rVV10 that rate is 10^-9.4 s⁻¹. Our H-terminated Si(100) is taken to keep all its H, but a dimer's loss of H₂ costs only 2.2 eV on average in r²SCAN+rVV10. So a hot face has some bare dimers, whose reactions are left out, and can outweigh those that are given.", "r²SCAN+rVV10": 2.33, "rev-vdW-DF2": 2.28, "optB88-vdW": 2.15, "HSE06-D3(BJ)": 2.06, "ωB97M-V": 2.23}, {"member": "TiN(111), with a full layer of O in the places of the next N, and H on one O in three", "note": "O–H* + HfCpCl₃ → O–Hf(C₅H₅)Cl₂* + HCl. Another proposed path, which might be lower, came to nothing in DFT. In r²SCAN+rVV10 that rate is 10^-0.8 s⁻¹. Our oxidised TiN ends in a closed, ordered layer, in which each O is bonded to three Ti, with no terminal OH or open Ti. In r²SCAN+rVV10 at 250 °C, eight inhibitors reacted 3 to 26 decades more slowly on it than on our amorphous TiO₂, so a real, disordered oxide on TiN may be far more reactive.", "r²SCAN+rVV10": 1.44, "rev-vdW-DF2": 1.58, "optB88-vdW": 1.33}, {"member": "a disordered RuO₂ layer on Ru(0001), with 3.8 OH per nm² (a model of ruthenium's native oxide)", "note": "O–H* + HfCpCl₃ → O–HfCl₃* + CpH. In r²SCAN+rVV10 its products lie 0.38 eV above that top, which can matter more to its rate. In r²SCAN+rVV10 that rate is 10^3.7 s⁻¹. Even unreacted, the molecule stays bound for over a second. In r²SCAN+rVV10 the sizes of the face's moments grow by 4 μB in all under the bound molecule, and the binding includes that change.", "r²SCAN+rVV10": 0.97, "rev-vdW-DF2": 0.96, "optB88-vdW": 0.93}, {"member": "amorphous Al₂O₃ with 7.2 OH per nm²", "note": "O–H* + HfCpCl₃ → O–Hf(C₅H₅)Cl₂* + HCl. In r²SCAN+rVV10 its products lie 0.27 eV above that top, which can matter more to its rate. In r²SCAN+rVV10 that rate is 10^4.1 s⁻¹. One of the face's protons moved to, or well towards, another atom under the bound molecule. The binding includes that, and no barrier to it was searched for.", "r²SCAN+rVV10": 0.93, "rev-vdW-DF2": 0.93, "optB88-vdW": 0.93, "HSE06-D3(BJ)": 0.94, "ωB97M-V": 1.0}, {"member": "amorphous HfO₂ with 6.7 OH per nm²", "note": "O–H* + HfCpCl₃ → O–HfCl₃* + CpH. In r²SCAN+rVV10 that rate is 10^3.6 s⁻¹. Even unreacted, the molecule stays bound for over a second.", "r²SCAN+rVV10": 0.98, "rev-vdW-DF2": 0.94, "optB88-vdW": 0.93, "HSE06-D3(BJ)": 1.05, "ωB97M-V": 1.24}, {"member": "amorphous MoO₃ with 4.1 OH per nm² (a model of molybdenum's native oxide)", "note": "O–H* + HfCpCl₃ → O–Hf(C₅H₅)Cl₂* + HCl. In r²SCAN+rVV10 its products lie 0.53 eV above that top, which can matter more to its rate. In r²SCAN+rVV10 that rate is 10^1.6 s⁻¹. D3's coefficients for Mo switch near these structures, by a step of about 0.18 eV for each such atom, so HSE06-D3(BJ)'s values are less sure.", "r²SCAN+rVV10": 1.19, "rev-vdW-DF2": 1.24, "optB88-vdW": 1.09, "HSE06-D3(BJ)": 1.29}, {"member": "amorphous SiO₂ with 4.1 OH per nm²", "note": "O–H* + HfCpCl₃ → O–Hf(C₅H₅)Cl₂* + HCl. Another proposed path, which might be lower, came to nothing in DFT. In r²SCAN+rVV10 that rate is 10^1.9 s⁻¹.", "r²SCAN+rVV10": 1.16, "rev-vdW-DF2": 1.25, "optB88-vdW": 1.03, "HSE06-D3(BJ)": 1.07, "ωB97M-V": 1.22}, {"member": "amorphous Si₃N₄ with 4.3 NH₂ and 4.3 NH per nm²", "note": "N–H* + HfCpCl₃ → N–Hf(C₅H₅)Cl₂* + HCl. At its path's end the HCl has given its proton to another atom, so its desorption energy includes its forming again. In r²SCAN+rVV10 its products lie 0.43 eV above that top, which can matter more to its rate. In r²SCAN+rVV10 that rate is 10^2.4 s⁻¹.", "r²SCAN+rVV10": 1.1, "rev-vdW-DF2": 1.24, "optB88-vdW": 1.08, "HSE06-D3(BJ)": 0.94, "ωB97M-V": 1.03}, {"member": "amorphous Ta₂O₅ with 4.7 OH per nm²", "note": "O–H* + HfCpCl₃ → O–Hf(C₅H₅)Cl₂* + HCl. In r²SCAN+rVV10 its products lie 0.27 eV above that top, which can matter more to its rate. In r²SCAN+rVV10 that rate is 10^3.9 s⁻¹. One of the face's protons moved to, or well towards, another atom under the bound molecule. The binding includes that, and no barrier to it was searched for.", "r²SCAN+rVV10": 0.95, "rev-vdW-DF2": 0.93, "optB88-vdW": 0.93, "HSE06-D3(BJ)": 0.94, "ωB97M-V": 0.97}, {"member": "amorphous TiO₂ with 4.1 OH per nm²", "note": "O–H* + HfCpCl₃ → O–Hf(C₅H₅)Cl₂* + HCl. In r²SCAN+rVV10 its products lie 0.40 eV above that top, which can matter more to its rate. In r²SCAN+rVV10 that rate is 10^4.1 s⁻¹.", "r²SCAN+rVV10": 0.93, "rev-vdW-DF2": 0.93, "optB88-vdW": 0.93, "HSE06-D3(BJ)": 0.93, "ωB97M-V": 0.93}, {"member": "amorphous WO₃ with 4.1 OH per nm² (a model of tungsten's native oxide)", "note": "O–H* + HfCpCl₃ → O–Hf(C₅H₅)Cl₂* + HCl. Another proposed path, which might be lower, came to nothing in DFT. In r²SCAN+rVV10 that rate is 10^3.2 s⁻¹. D3's coefficients for W switch near these structures, by a step of about 0.13 eV for each such atom, so HSE06-D3(BJ)'s values are less sure.", "rev-vdW-DF2": 1.2, "optB88-vdW": 1.0, "HSE06-D3(BJ)": 1.0, "ωB97M-V": 1.08}, {"member": "bare C54-TiSi₂(001)", "note": "HfCpCl₃ → Hf(C₅H₅)Cl₂* + Cl*. A path with no barrier was found. In r²SCAN+rVV10 that rate is 10^4.1 s⁻¹. Even unreacted, the molecule stays bound for over a second. The face has rearranged under the bound molecule, in that 3 of its Si–Si and 3 of its Ti–Si bonds parted. The binding includes that, and no barrier to it was searched for.", "r²SCAN+rVV10": 0.93, "rev-vdW-DF2": 0.93, "optB88-vdW": 0.93}, {"member": "bare Co(0001)", "note": "HfCpCl₃ → Hf(C₅H₅)Cl₂* + Cl*. No value is given, since a reaction is crossed far faster than any lasts, so that the rate would rest on what happens next. Even unreacted, the molecule stays bound for over a second."}, {"member": "bare Cu(111)", "note": "HfCpCl₃ → Hf(C₅H₅)Cl₂* + Cl*. No value is given, since a reaction is crossed far faster than any lasts, so that the rate would rest on what happens next."}, {"member": "bare Mo(110)", "note": "HfCpCl₃ → Hf(C₅H₅)Cl₂* + Cl*. A path with no barrier was found. In r²SCAN+rVV10 that rate is 10^4.1 s⁻¹. Even unreacted, the molecule stays bound for over a second. The bound molecule has a bond far longer than in the gas (Hf–Cl, by 27%), so it's only loosely called whole.", "r²SCAN+rVV10": 0.93, "rev-vdW-DF2": 0.93, "optB88-vdW": 0.93}, {"member": "bare Pt(111)", "note": "HfCpCl₃ → HfCl₃* + C₅H₅*. Another proposed path, which might be lower, came to nothing in DFT. One of its bonds parts where no saddle was located, so its saddle is that of another stage. In r²SCAN+rVV10 that rate is 10^4.1 s⁻¹.", "r²SCAN+rVV10": 0.93, "rev-vdW-DF2": 0.93, "optB88-vdW": 0.93}, {"member": "bare Ru(0001)", "note": "HfCpCl₃ → C₅H₄Cl₃Hf* + H*, by C–H scission. In r²SCAN+rVV10 that rate is 10^3.6 s⁻¹. By r²SCAN+rVV10 at 250 °C its H could return within a second, so its rate holds only if that H is carried off. Even unreacted, the molecule stays bound for over a second. The bound molecule has a bond far longer than in the gas (Hf–C, by 104%), so it's only loosely called whole. Its binding, and the barriers that count from it, are those of a molecule that has already opened or partly come apart.", "r²SCAN+rVV10": 0.98, "rev-vdW-DF2": 1.0}, {"member": "bare TiN(100)", "note": "HfCpCl₃ → Hf(C₅H₅)Cl₂* + Cl*. No value is given, since a reaction is crossed far faster than any lasts, so that the rate would rest on what happens next. Even unreacted, the molecule stays bound for over a second."}, {"member": "bare W(110)", "note": "HfCpCl₃ → Hf(C₅H₅)Cl₂* + Cl*. A path with no barrier was found. In r²SCAN+rVV10 that rate is 10^4.1 s⁻¹. Even unreacted, the molecule stays bound for over a second. The bound molecule has a bond far longer than in the gas (Hf–Cl, by 20%), so it's only loosely called whole.", "r²SCAN+rVV10": 0.93, "rev-vdW-DF2": 0.93, "optB88-vdW": 0.93}, {"member": "bare cubic TaN(100), distorted", "note": "HfCpCl₃ → C₅H₄Cl₃Hf* + H*, by C–H scission, on the face's metal atoms. In r²SCAN+rVV10 that rate is 10^2.8 s⁻¹. Even unreacted, the molecule stays bound for over a second. Our TaN(100) has only three planes, which may be too few. ", "rev-vdW-DF2": 1.01, "optB88-vdW": 1.08}, {"member": "hydroxylated monoclinic ZrO₂(-111), with 4.5 bridging OH per nm²", "note": "O–H* + HfCpCl₃ → O–HfCl₃* + CpH. A stretch of its way has no located saddle, and a higher one may lie there. In r²SCAN+rVV10 that rate is 10^3.9 s⁻¹. Even unreacted, the molecule stays bound for over a second. The face has rearranged under the bound molecule, in that 1 of its Zr–O bonds parted. The binding includes that, and no barrier to it was searched for.", "r²SCAN+rVV10": 0.95, "rev-vdW-DF2": 0.93, "optB88-vdW": 0.93, "HSE06-D3(BJ)": 0.97, "ωB97M-V": 1.21}, {"member": "methylated amorphous SiO₂ (a model of SiOCH), with 2.8 Si–CH₃ and 1.4 OH per nm²", "note": "O–H* + HfCpCl₃ → O–Hf(C₅H₅)Cl₂* + HCl. In r²SCAN+rVV10 that rate is 10^1.4 s⁻¹.", "r²SCAN+rVV10": 1.21, "rev-vdW-DF2": 1.28, "HSE06-D3(BJ)": 1.1, "ωB97M-V": 1.24}, {"member": "wurtzite CoO(0001) with 5.7 bridging OH per nm² (a model of cobalt's native oxide)", "note": "HfCpCl₃ → Hf(C₅H₅)Cl₂* + Cl*. Another proposed path, which might be lower, came to nothing in DFT. Its saddle is very loose, or another motion's. In r²SCAN+rVV10 that rate is 10^4.1 s⁻¹. Even unreacted, the molecule stays bound for over a second. The face has rearranged under the bound molecule, in that 2 of its Co–O bonds parted. The binding includes that, and no barrier to it was searched for. On the cobalt oxide, rev-vdW-DF2 and optB88-vdW nearly close the slab's gap (to 0.1 and 0.2 eV, against 0.9 in r²SCAN+rVV10 and 2.6 in HSE06-D3(BJ)), so their values there deserve less trust. For two layers' loss by heat they put the products 0.4 to 1.1 eV (18 to 36%) below r²SCAN+rVV10's, where HSE06-D3(BJ) put them 0.3 eV above.", "r²SCAN+rVV10": 0.93, "rev-vdW-DF2": 0.93, "optB88-vdW": 0.93, "HSE06-D3(BJ)": 0.93}, {"member": "β-Si₃N₄(0001) with 6.0 OH and 6.0 NH per nm²", "note": "O–H* + HfCpCl₃ → O–Hf(C₅H₅)Cl₂* + HCl. In r²SCAN+rVV10 that rate is 10^-0.7 s⁻¹. One of the face's protons moved to, or well towards, another atom under the bound molecule. The binding includes that, and no barrier to it was searched for.", "r²SCAN+rVV10": 1.43, "rev-vdW-DF2": 1.58, "optB88-vdW": 1.32, "HSE06-D3(BJ)": 1.33, "ωB97M-V": 1.36}]}]}